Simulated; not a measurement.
{"formula": "Cs2Pb(NO3)2Cl2", "space_group": "I4_1/amd", "property": "dielectric response", "method": {"name": "r²SCAN perturbation theory, at 0 K", "program": "dft", "known_error": "In our tests of r²SCAN on salts of Pb or Bi, without spin–orbit coupling, the static permittivity was typically 17% from the measured one and up to 68% (12 crystals), and no electronic permittivity under 10 was compared with a measurement."}, "notes": ["The indices and the reflectance, at normal incidence, hold well below the gap and above the vibrations, and the polarisability is by Clausius and Mossotti's relation. A single permittivity is a mean over directions, and the single index and the reflectance follow from the mean electronic permittivity. The principal indices are listed lowest first, and the birefringence is their spread.", "Tensors have x along a and y in the plane of a and b, and a Born tensor is that of the atom at its site's listed position, with a row for each direction of the field. An element's sites are numbered in the structure's order.", "The listed frequencies are harmonic, at Γ and transverse, with each degenerate set given once. Stability away from Γ wasn't calculated.", "The remaining notes are on the crystal's structure and ground state.", "The gap in r²SCAN is typically 20 to 30% too narrow, by our tests.", "With spin–orbit coupling a gap in r²SCAN is usually too narrow, so it needn't be nearer the real one than the gap without."], "values": {"static_permittivity": 13.8, "electronic_permittivity": 3.0, "ionic_permittivity": 10.8, "refractive_index": 1.73, "principal_refractive_indices": [1.692, 1.753, 1.753], "birefringence": 0.061, "reflectance_below_the_gap": 0.072, "electronic_polarisability_Å3_per_formula_unit": 25.6, "static_permittivity_tensor": [[15.3, 0, 0], [0, 15.3, 0], [0, 0, 10.7]], "electronic_permittivity_tensor": [[3.07, 0, 0], [0, 3.07, 0], [0, 0, 2.86]], "born_charges_e": [{"site": "Cs", "mean": 1.35, "tensor": [[1.23, 0, 0], [0, 1.6, 0], [0, 0, 1.22]]}, {"site": "Pb", "mean": 3.61, "tensor": [[3.79, 0, 0], [0, 3.79, 0], [0, 0, 3.24]]}, {"site": "N", "mean": 1.89, "tensor": [[0.24, 0, 0], [0, 2.21, 0], [0, 0, 3.21]]}, {"site": "Cl", "mean": -1.64, "tensor": [[-0.86, 0, 0], [0, -3.3, 0], [0, 0, -0.76]]}, {"site": "O1", "mean": -1.1, "tensor": [[-0.69, 0, 0], [0, -0.37, 0], [0, 0, -2.25]]}, {"site": "O2", "mean": -1.15, "tensor": [[-0.45, 0, 0], [0, -1.47, 0.25], [0, 0.43, -1.52]]}], "infrared_active_frequencies_cm-1": [25, 48, 51, 54, 75, 89, 91, 114, 116, 131, 137, 723, 725, 823, 1070, 1334, 1444], "permittivity_that_each_adds": [0.4, 0.29, 0.66, 0.49, 4.68, 0.97, 1.86, 0.02, 0.04, 0.81, 0.41, 0.0, 0.0, 0.0, 0.0, 0.04, 0.07], "other_optical_frequencies_cm-1": [22, 39, 47, 49, 49, 50, 56, 75, 89, 92, 100, 102, 111, 114, 116, 117, 130, 130, 135, 147, 147, 152, 202, 722, 727, 731, 731, 826, 1070, 1070, 1071, 1326, 1449, 1450, 1500], "highest_polar_longitudinal_frequency_cm-1": 1499}, "structure": {"origin_choice": 2, "cell": {"a": 5.714, "c": 32.814}, "sites": [["Cs", "8e", 0, 0.25, 0.3019], ["Pb", "4a", 0, 0.75, 0.125], ["N", "8e", 0, 0.25, 0.7778], ["Cl", "8e", 0, 0.25, 0.1153], ["O", "8e", 0, 0.25, 0.0099], ["O", "16h", 0, 0.0598, 0.7974]], "relaxed_in": "r²SCAN", "starting_structure": "a measured one from the Crystallography Open Database"}, "ground_state": {"method": "r²SCAN", "program": "dft", "energy_above_hull_meV_per_atom": 0, "magnetic_order": "none"}, "notes_on_the_results": {"notes": ["Of the 10.8 that the ions add to the mean permittivity, 4.68 comes from the vibration at 75 cm⁻¹ (kinetic energy 53% O, 25% Cl and 14% Pb), 1.86 from that at 91 cm⁻¹ (44% Pb, 30% O and 18% Cl) and 0.97 from that at 89 cm⁻¹ (84% Cl). The lowest vibration that adds 0.1 or more is at 25 cm⁻¹ (71% Cs and 17% O), and adds 0.40. The polar vibrations' mean frequency, weighted by what each adds and taken over inverse squares, is 66 cm⁻¹.", "The lowest optical vibration's kinetic energy is 43% Pb, 30% Cs and 18% Cl, and the highest one's 70% N and 30% O.", "The structure's symmetry forbids piezoelectricity."]}, "run_times": {"this_property": ["r²SCAN DFPT Γ-point phonons, permittivity and Born charges with their ground state (26 atoms, 25 k-points, 6×6×6 k-mesh for the density and further k-points of its own for the field's response): 2.3 min on 16 vCPUs (AMD EPYC).", "r²SCAN DFPT Γ-point phonons with their ground state (26 atoms, 100 k-points): 1.8 min on 16 vCPUs (AMD EPYC).", "Together these used 66 vCPU-minutes."]}}